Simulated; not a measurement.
{"formula": "Sr2Pd4SnBi3", "space_group": "P-4m2", "property": "plasma frequency and Fermi velocity", "method": {"name": "r²SCAN+rVV10", "program": "The DFT code and BoltzTraP2 26.3.1", "known_error": "In our tests on 28 metals, its plasma frequencies missed the measured ones by 13% in the median and were mostly too high, most of all in the magnets Fe and FeSn, at 1.7 and 2.6 times the measured."}, "notes": ["BoltzTraP2 interpolated the bands from 544 irreducible k-points. The sums over the Fermi surface are at 300 K, without spin–orbit coupling. The plasma frequency is Drude's, unscreened. All electrons are taken to have one mean free path λ, which isn't calculated. Correlations that make electrons heavier are left out."], "structure": {"cell": {"a": 4.731, "c": 10.959}, "sites": [["Sr", "2g", 0, 0.5, 0.2403], ["Pd", "1a", 0, 0, 0], ["Pd", "1b", 0.5, 0.5, 0], ["Pd", "2g", 0, 0.5, 0.626], ["Sn", "1c", 0.5, 0.5, 0.5], ["Bi", "1d", 0, 0, 0.5], ["Bi", "2g", 0, 0.5, 0.8718]], "relaxed_in": "r²SCAN+rVV10", "starting_structure": "a calculated one from the Alexandria database"}, "values": {"plasma_frequency_eV": 4.3, "rms_fermi_velocity_1e5_m_per_s": 5.99, "resistivity_times_mean_free_path_1e-16_ohm_m2": 16.7, "lowest_plasma_frequency_eV": 2.92, "highest_plasma_frequency_eV": 4.84, "resistivity_times_mean_free_path_along_best_axis_1e-16_ohm_m2": 13.5, "resistivity_times_mean_free_path_along_worst_axis_1e-16_ohm_m2": 31.7}, "ground_state": {"method": "r²SCAN+rVV10", "program": "dft", "energy_above_hull_meV_per_atom": 39, "magnetic_order": "none"}, "notes_on_the_results": {"notes": ["The plasma frequency is 4.84 eV in the ab plane and 2.92 along c, with a root mean square of 4.30. On their own k-mesh, these sums have 0.48 states per eV and atom at the Fermi level.", "The resistivity times λ is 13.5 × 10⁻¹⁶ Ω m² in the ab plane and 31.7 along c, with a harmonic mean of 16.7."]}, "run_times": {"this_property": ["r²SCAN+rVV10 single point with band energies, 7 runs (10 atoms, 196 k-points): from 11 s (bands at 40 k-points) to 41 s (bands at 320 k-points) on 16 vCPUs (AMD EPYC), summing to 3.2 min.", "BoltzTraP2, band interpolation and Boltzmann transport, 4 runs (10 atoms, 6 bands): from 7 s (40 irreducible k-points) to 11 s (544 irreducible k-points) on 4 vCPUs (Intel Xeon), summing to 34 s.", "Together these used 54 vCPU-minutes."]}}